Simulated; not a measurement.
{"material": "amorphous Sb₃₀P₈Te₆₂", "family": "selector and phase-change alloys", "design": {"base": "Te", "second": "P", "second_percent": 8, "third": "Sb", "third_percent": 30, "fourth": null, "fourth_percent": 0}, "nominal_atomic_percent": {"P": 8.0, "Sb": 30.0, "Te": 62.0}, "method": "One cell of this glass, which learned potentials quenched from the melt and DFT then relaxed. One cell's values scatter about the glass's. The melts were cooled under a load, which was chosen to bring six trial glasses near their measured densities. So fast a quench leaves more disorder than a real glass has, and the composition may really crystallise or unmix. VASP then calculated the cells in r²SCAN+rVV10 at one k-point, without spin. A cell counts as relaxed if no force is over 0.15 eV/Å. A learned potential proposes how the ions follow a strain or a field, and directions in which it slides are pinned. That can leave one cell's modulus a fifth too high. The moduli are Voigt's averages, an upper bound. Neighbours are counted within 0.4 Å of the sum of their covalent radii but not across four-membered rings, and their means are over the atoms. The mean bond length averages each kind of bond's median. The formation energy is from the elements' crystals and molecules, whose runs had their own cutoff and k-meshes, with no correction. The electrons' responses are plain r²SCAN's. The spectrum is of independent electrons on a finer mesh, with the empty bands raised by HSE06's shift. Tauc's line is fitted where α is 100,000 to 400,000 per cm. The index is at 1550 nm, from that spectrum alone. The index leaves out the defects' absorption, below the Tauc gap or under 0.25 eV in r²SCAN. A nearly gapless cell's index can be a fifth from the others'.", "check_against_measurements": {"summary": "Against measurements on chalcogenide films and glasses, this method's mean error, and its root-mean-square error in a change, were: density 3% low and 4% (32 cases, and 1 with no value); Young's modulus 14% low and 20% (32 cases); index 7% high and 11% (18 cases); dielectric constant κ 4% high and 24% (8 cases, and 2 with no value); Tauc gap 22% low and 29% (27 cases). Over amorphous materials of all sorts, they were 1% high and 2% for 50 bond lengths, and 1% high and 13% for 53 coordination numbers. Between like materials the Tauc gap did no better than predicting no change. There were too few cases to judge dielectric constant κ. No formation energy or thermal conductivity was compared.", "properties": {"density": {"bar": "met", "least_change_taken_as_resolved": "10%"}, "Young's modulus": {"bar": "missed, with an error in a change of 20%, against a bar of 13% and 44% for predicting no change", "least_change_taken_as_resolved": "22%"}, "refractive index": {"bar": "missed, with an error in a change of 11%, against a bar of 3.5% and 22% for predicting no change", "least_change_taken_as_resolved": "13%"}, "mean bond length": {"bar": "missed, with an error in a change of 2.7% among films, against a bar of 2% and 22% for predicting no change", "least_change_taken_as_resolved": "4%"}, "mean coordination number": {"bar": "missed, with an error in a change of 13% (15% among films), against a bar of 10% and 69% for predicting no change", "least_change_taken_as_resolved": "17%"}}, "failed": {"Tauc gap, between like materials": "an error in a change of 29%, against a bar of 9% and 24% for predicting no change"}}, "atoms_in_the_cell": {"P": 8, "Sb": 30, "Te": 62}, "density_g_per_cm3": 5.652, "youngs_modulus_gpa": 21.996, "mean_coordination": 2.72, "mean_bond_length_angstrom": 2.835, "formation_energy_ev_per_atom": 0.037, "bulk_modulus_gpa": 18.256, "shear_modulus_gpa": 8.465, "failures": [], "structure_from_the_learned_potential": {"cubic_cell_side_angstrom": 14.898, "positions_angstrom": {"P": [[0.76, 11.76, 7.118], [2.769, 11.772, 8.097], [2.459, 13.781, 9.018], [0.867, 14.378, 7.599], [2.561, 10.002, 4.144], [1.509, 13.466, 10.985], [0.273, 1.444, 10.797], [14.447, 14.279, 10.341]], "Sb": [[8.353, 9.542, 4.107], [11.831, 5.74, 13.098], [5.247, 11.353, 10.59], [8.648, 13.043, 11.41], [2.519, 0.906, 12.066], [12.307, 8.69, 2.95], [2.159, 7.529, 12.817], [13.537, 8.42, 8.343], [2.844, 0.152, 5.745], [5.821, 12.792, 3.268], [6.233, 11.809, 14.628], [10.065, 13.863, 7.913], [6.999, 6.96, 0.851], [0.339, 3.555, 14.304], [1.813, 6.456, 6.035], [3.203, 0.566, 1.526], [6.302, 8.65, 7.74], [11.783, 2.575, 3.527], [5.302, 5.824, 11.444], [5.166, 4.343, 7.162], [11.279, 2.933, 7.326], [10.274, 13.105, 3.757], [0.514, 4.997, 9.893], [13.795, 14.644, 4.751], [8.334, 4.477, 3.963], [14.021, 11.007, 2.851], [1.69, 6.786, 2.015], [10.273, 4.221, 0.29], [4.372, 4.207, 0.076], [8.745, 2.11, 10.432]], "Te": [[0.718, 0.506, 14.242], [3.41, 6.094, 9.086], [9.419, 6.643, 2.308], [10.083, 0.656, 5.573], [14.861, 6.718, 14.513], [9.596, 5.225, 11.458], [5.151, 0.804, 3.773], [10.206, 10.493, 2.138], [3.807, 2.281, 9.21], [11.046, 4.966, 5.047], [8.044, 12.06, 5.47], [3.927, 7.432, 0.118], [7.727, 13.726, 1.409], [3.709, 7.762, 4.19], [14.065, 5.368, 7.391], [6.136, 9.862, 2.331], [7.847, 11.007, 9.525], [11.502, 5.193, 9.309], [9.051, 11.34, 13.806], [3.669, 12.677, 1.166], [4.401, 12.783, 6.494], [14.369, 2.485, 4.967], [1.346, 13.588, 3.836], [3.019, 3.931, 5.383], [7.332, 7.073, 9.858], [3.518, 8.848, 8.681], [14.033, 10.171, 13.107], [10.909, 9.108, 9.338], [5.308, 9.438, 12.642], [7.246, 4.859, 13.772], [9.401, 7.6, 7.499], [5.927, 3.007, 11.046], [13.316, 3.311, 10.987], [1.959, 3.697, 1.775], [0.573, 9.594, 5.694], [12.964, 13.891, 12.327], [5.66, 13.614, 12.352], [12.21, 12.046, 5.683], [11.21, 1.848, 13.853], [13.385, 12.0, 0.249], [8.638, 8.728, 13.021], [5.166, 1.449, 14.673], [11.507, 9.269, 5.625], [2.435, 4.044, 12.438], [12.594, 14.625, 2.191], [11.444, 0.888, 9.464], [0.892, 1.954, 8.38], [11.272, 8.308, 14.029], [7.572, 14.79, 9.066], [6.577, 6.578, 5.786], [6.994, 2.314, 6.043], [8.763, 0.784, 13.223], [14.59, 11.023, 9.253], [14.308, 7.415, 10.935], [1.482, 9.783, 1.826], [12.822, 4.329, 1.549], [14.575, 6.44, 4.121], [5.616, 5.094, 2.574], [11.374, 12.209, 10.694], [8.594, 3.748, 7.885], [1.911, 10.372, 12.934], [8.937, 2.352, 2.216]]}}, "structure_relaxed_by_dft": {"cubic_cell_side_angstrom": 15.14, "positions_angstrom": {"P": [[0.768, 12.004, 7.248], [2.772, 12.083, 8.251], [2.61, 14.115, 9.18], [1.083, 14.819, 7.748], [2.587, 10.141, 4.275], [1.501, 13.863, 11.07], [0.371, 1.498, 10.853], [14.705, 14.617, 10.413]], "Sb": [[8.481, 9.706, 4.231], [11.856, 5.833, 13.452], [5.271, 11.598, 10.429], [8.742, 13.368, 11.741], [2.624, 1.028, 12.34], [12.483, 8.883, 3.113], [1.855, 7.703, 13.155], [13.915, 8.689, 8.647], [3.005, 0.19, 5.905], [5.931, 12.967, 3.326], [6.591, 11.849, 14.911], [10.379, 14.026, 8.216], [7.042, 7.029, 0.819], [0.443, 3.589, 14.652], [1.698, 6.54, 6.036], [3.427, 0.568, 1.592], [7.322, 8.531, 7.648], [11.818, 2.441, 3.604], [5.047, 6.953, 11.515], [5.096, 4.484, 7.413], [11.343, 2.753, 7.31], [10.476, 13.2, 4.02], [0.511, 5.318, 10.102], [14.089, 14.871, 5.026], [8.392, 4.538, 3.922], [14.257, 11.172, 3.025], [1.765, 6.856, 2.019], [10.418, 3.973, 0.238], [4.465, 4.275, 15.121], [8.689, 2.036, 10.559]], "Te": [[0.783, 0.543, 14.399], [3.352, 7.167, 9.104], [9.57, 6.539, 2.13], [10.084, 0.625, 5.713], [14.958, 6.749, 14.937], [9.831, 5.089, 11.661], [5.38, 0.844, 3.714], [10.402, 10.724, 2.299], [4.117, 2.434, 9.322], [11.112, 4.919, 5.02], [8.14, 12.141, 5.684], [3.903, 7.689, 0.016], [7.926, 13.734, 1.415], [3.699, 7.876, 4.279], [14.294, 5.43, 7.657], [6.218, 10.025, 2.542], [8.059, 10.999, 10.043], [11.709, 5.083, 9.461], [9.395, 11.452, 13.971], [3.96, 12.89, 1.147], [4.46, 12.971, 6.597], [14.298, 2.538, 5.127], [1.427, 14.075, 3.914], [3.039, 4.025, 5.544], [7.456, 7.037, 10.057], [4.609, 9.377, 7.983], [13.707, 10.162, 13.68], [11.249, 9.295, 9.467], [4.798, 9.663, 12.47], [7.084, 5.231, 13.74], [10.458, 7.11, 7.867], [6.085, 3.036, 11.23], [13.9, 3.425, 11.459], [2.087, 3.74, 1.864], [0.674, 9.801, 5.887], [13.264, 14.024, 12.376], [5.839, 13.569, 12.572], [12.42, 12.154, 5.898], [11.321, 1.549, 14.071], [13.442, 12.158, 0.471], [8.823, 9.247, 12.315], [5.215, 1.516, 14.78], [11.78, 9.412, 5.827], [2.535, 4.107, 12.704], [12.788, 14.724, 2.527], [11.741, 0.935, 9.528], [0.922, 2.101, 8.45], [10.647, 8.049, 14.534], [7.715, 14.808, 9.203], [6.817, 6.66, 5.64], [6.953, 2.524, 6.152], [8.729, 0.919, 13.377], [15.063, 11.211, 9.484], [14.181, 7.522, 11.246], [1.447, 9.942, 1.974], [12.935, 4.099, 1.547], [14.787, 6.473, 4.076], [5.698, 5.206, 2.561], [11.553, 12.489, 10.676], [8.66, 3.793, 7.972], [1.272, 10.488, 13.225], [8.941, 2.353, 2.159]]}}, "run_times": ["melt and quench on a learned NEP in LAMMPS, and an anneal on PET-MAD-S 1.6, 6 runs (100 atoms): 720 to 1,008 s each on 4 vCPUs (Intel Xeon).", "r²SCAN+rVV10 relaxation in VASP, 5 runs (100 atoms): 913 to 2,842 s each on 16 vCPUs (AMD EPYC).", "a step, with no result, 3 runs: 105 to 149 s each on 16 vCPUs (AMD EPYC, Intel Xeon).", "r²SCAN+rVV10 elastic constants in VASP, 5 runs (100 atoms): 1,403 to 2,085 s each on 16 vCPUs (AMD EPYC, Intel Xeon).", "HSE06 levels in VASP, 3 runs (100 atoms): 185 to 191 s each on 16 vCPUs (Intel Xeon).", "r²SCAN optical spectrum in VASP, 3 runs (100 atoms): 871 to 1,094 s each on 16 vCPUs (AMD EPYC)."]}